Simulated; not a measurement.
{"formula": "NaCu2TeCl8", "space_group": "P-1", "property": "magnetic ground state among collinear orders", "method": {"name": "r²SCAN+rVV10", "program": "dft", "known_error": "On insulators without a U in our tests, it told rightly whether a magnet has a net moment or is an antiferromagnet in 124 of 135, missed measured ordered moments by 0.4 μB on average, and gave an order to 9 of 22 that really have none. Its competing phases and elements may have used any of our builds. Put on one zero, their energies agreed within 0.13 meV per atom in nine of ten, but about one magnetic run in fifty ended in another state."}, "notes": ["The moments are spins alone, and a site's is that within a sphere whose radius is about 0.4 of its atom's shortest bond.", "A label such as Cl4 counts that element's sites, in the structure's order.", "The values with spin–orbit coupling rest on a further run, with no atom moved and the spins started along c. All the others leave it out.", "r²SCAN binds monovalent Cu in halides too weakly against divalent Cu and the metal, by 0.3 to 0.5 eV for each Cu atom in our tests against measurement. So it makes the real CuCl, CuBr and CuI unstable, and halides with less Cu too stable.", "Without a U, the gap in r²SCAN+rVV10 of a compound with moments on an open d shell can be several times too narrow."], "caution": "Some of these results are doubtful; see the notes after them.", "structure": {"cell": {"a": 6.207, "b": 6.395, "c": 7.979, "alpha": 108.67, "beta": 89.54, "gamma": 102.61}, "sites": [["Na", "1a", 0, 0, 0], ["Cu", "2i", 0.5319, 0.3478, 0.8227], ["Te", "1b", 0, 0, 0.5], ["Cl", "2i", 0.1061, 0.7364, 0.2033], ["Cl", "2i", 0.116, 0.7732, 0.6743], ["Cl", "2i", 0.3932, 0.2542, 0.5434], ["Cl", "2i", 0.4323, 0.2695, 0.0681]], "relaxed_in": "r²SCAN+rVV10", "starting_structure": "a calculated one from the Alexandria database"}, "values": {"magnetic_order": "ferromagnetic", "kind_of_order_is_decided_in_this_method": false, "net_moment_μB_per_formula_unit": 1.0, "magnetisation_T": 0.04, "site_moments_μB": {"Cu": 0.35, "Cl4": 0.09}, "with_spin_orbit": {"sizes_of_spin_moments_μB": {"Cu": 0.35}, "net_spin_moment_μB_per_formula_unit": 0.99}, "without_it_on_the_same_k_points": {"sizes_of_spin_moments_μB": {"Cu": 0.35}, "net_spin_moment_μB_per_formula_unit": 1.0}, "list_of_orders": [{"order": "parallel spins", "energy_meV_per_magnetic_atom": 0}, {"order": "spins opposed in none of the Cu–Cu pairs at 2.96 Å, all at 5.57 Å, none at 5.94 Å and all at 6.11 Å", "energy_meV_per_magnetic_atom": 0.5}, {"order": "spins opposed in none of the Cu–Cu pairs at 2.96 Å, none at 5.57 Å, all at 5.94 Å and half at 6.11 Å", "energy_meV_per_magnetic_atom": 0.5}, {"order": "spins opposed in none of the Cu–Cu pairs at 2.96 Å, all at 5.57 Å, all at 5.94 Å and half at 6.11 Å", "energy_meV_per_magnetic_atom": 1.1}, {"order": "spins opposed in all of the Cu–Cu pairs at 2.96 Å, none at 5.57 Å, none at 5.94 Å and all at 6.11 Å", "energy_meV_per_magnetic_atom": 67}]}, "ground_state": {"method": "r²SCAN+rVV10", "program": "dft", "energy_above_hull_meV_per_atom": 43}, "notes_on_the_results": {"notes": ["By their coarse meshes of k-points, the list's energies can be several meV off.", "The crystal's relaxation moved far from the starting structure.", "The crystal's strongest bonds, judged by their lengths, formed layers before its relaxation, and now form a three-dimensional network.", "The magnetic order is undecided, since the lowest states are too close to rank with confidence. One of them has opposed spins and no net moment, and the values are for another.", "This is the lowest state found from 23 collinear starts. The list's distances and energies, per Cu, are from rougher runs with fewer k-points, on the structure relaxed from parallel spins. With the full k-points, and relaxed only where that promised a gain, the best other state lies 0.5 meV per Cu higher. The gap depends on the order: in r²SCAN+rVV10 and on the same k-points, another state, with opposed spins and no net moment, has a gap that is 0.11 eV wider. In the rougher runs, an opposed order at +1.6 meV per Cu has a gap in r²SCAN+rVV10 that is 0.19 eV wider than parallel spins'. The list leaves out further states, from +1.1 up."]}}